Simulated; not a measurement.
{"formula": "Fe2CoGa", "space_group": "F-43m", "property": "cell", "units": {"volume": "Å³ per atom", "a": "Å"}, "notes": ["A calculated cell leaves out zero-point and thermal expansion, unless its method names them.", "The starting structure is a calculated one from the Materials Project, with 4 atoms in the primitive cell.", "Each ground state has the lowest of a few collinear magnetic orders, which needn't be the real crystal's.", "A method without structure_from relaxed the crystal itself. Its time sums all of its runs on this crystal, with any search of magnetic orders. A method with structure_from starts from that ground state, whose runs its time leaves out, and so does one with relaxed_again_from, which then relaxes the crystal by its own method. Runs on elements and free atoms, which many crystals share, are mostly left out too. Machines differ, so like runs' times can differ severalfold. K-points are counted before symmetry."], "calculated": {"learned potentials": [{"method": "MACE-MPA-0 (a learned potential that was trained on PBE), at its own relaxed structure and not DFT's", "program": "UPET 0.3.1; MACE 0.3.16; ASE 3.30", "calculation": "a look by learned potentials", "values": {"volume": 12.01}, "vCPU_hours": 0.69, "longest_run": "The learned potentials MACE-MPA-0, PET-MAD, PET-OMat and PET-OMATPES, relaxation in each (21 atoms): 51 s on 4 vCPUs (AMD EPYC)", "time_is_shared_with": ["PET-OMATPES", "PET-OMat"]}, {"method": "PET-OMat (a learned potential that was trained on PBE), at its own relaxed structure and not DFT's", "program": "UPET 0.3.1; MACE 0.3.16; ASE 3.30", "calculation": "a look by learned potentials", "values": {"volume": 11.57}, "vCPU_hours": 0.69, "longest_run": "The learned potentials MACE-MPA-0, PET-MAD, PET-OMat and PET-OMATPES, relaxation in each (21 atoms): 51 s on 4 vCPUs (AMD EPYC)", "time_is_shared_with": ["PET-OMATPES", "MACE-MPA-0"]}, {"method": "PET-OMATPES (a learned potential that was trained on r²SCAN), at its own relaxed structure and not DFT's", "program": "UPET 0.3.1; MACE 0.3.16; ASE 3.30", "calculation": "a look by learned potentials", "values": {"volume": 11.72}, "vCPU_hours": 0.69, "longest_run": "The learned potentials MACE-MPA-0, PET-MAD, PET-OMat and PET-OMATPES, relaxation in each (21 atoms): 51 s on 4 vCPUs (AMD EPYC)", "time_is_shared_with": ["PET-OMat", "MACE-MPA-0"]}], "the local density approximation": [{"method": "LDA", "program": "our DFT code", "values": {"volume": 10.8, "a": 5.569}, "magnetic_order": "ferromagnetic", "vCPU_hours": 0.89, "longest_run": "Our DFT code, LDA single point (8 atoms, 512 k-points, spin-polarised, light settings): 72 s on 4 vCPUs (Intel Xeon)"}], "GGAs": [{"method": "AM05", "program": "VASP 6.6.1", "values": {"volume": 11.16, "a": 5.632}, "magnetic_order": "ferromagnetic"}, {"method": "BLYP", "program": "our DFT code", "values": {"volume": 12.33, "a": 5.821}, "magnetic_order": "ferromagnetic", "vCPU_hours": 0.6, "longest_run": "Our DFT code, BLYP single point (4 atoms, 9×9×9 k-mesh, spin-polarised, light settings): 79 s on 4 vCPUs (Intel Xeon)"}, {"method": "PBE", "program": "VASP 6.6.1", "values": {"volume": 11.76, "a": 5.731}, "magnetic_order": "ferromagnetic"}, {"method": "PBE", "program": "our DFT code", "values": {"volume": 11.76, "a": 5.73}, "magnetic_order": "ferromagnetic", "vCPU_hours": 2.3, "longest_run": "Our DFT code, PBE single point (16 atoms, 216 k-points, spin-polarised, light settings): 6.0 min on 16 vCPUs (Intel Xeon)"}, {"method": "PBEsol", "program": "our DFT code", "values": {"volume": 11.19, "a": 5.637}, "magnetic_order": "ferromagnetic", "vCPU_hours": 1.3, "longest_run": "Our DFT code, PBEsol single point (8 atoms, 512 k-points, spin-polarised, light settings): 5.6 min on 4 vCPUs (AMD EPYC)"}, {"method": "PBEsol", "program": "VASP 6.6.1", "values": {"volume": 11.21, "a": 5.639}, "magnetic_order": "ferromagnetic"}, {"method": "revPBE", "program": "our DFT code", "values": {"volume": 12.05, "a": 5.777}, "magnetic_order": "ferromagnetic", "vCPU_hours": 0.53, "longest_run": "Our DFT code, revPBE single point (16 atoms, 216 k-points, spin-polarised, light settings): 64 s on 4 vCPUs (Intel Xeon)"}, {"method": "RPBE", "program": "our DFT code", "values": {"volume": 12.16, "a": 5.795}, "magnetic_order": "ferromagnetic", "vCPU_hours": 0.6, "longest_run": "Our DFT code, RPBE single point (16 atoms, 216 k-points, spin-polarised, light settings): 66 s on 4 vCPUs (Intel Xeon)"}], "GGAs with dispersion forces": [{"method": "BEEF-vdW", "program": "VASP 6.6.1", "values": {"volume": 12.05, "a": 5.777}, "magnetic_order": "ferromagnetic"}, {"method": "optB86b-vdW", "program": "VASP 6.6.1", "values": {"volume": 11.45, "a": 5.679}, "magnetic_order": "ferromagnetic"}, {"method": "optB88-vdW", "program": "VASP 6.6.1", "values": {"volume": 11.66, "a": 5.713}, "magnetic_order": "ferromagnetic"}, {"method": "PBE+D3", "program": "our DFT code", "values": {"volume": 11.38, "a": 5.667}, "magnetic_order": "ferromagnetic", "vCPU_hours": 1.3, "longest_run": "Our DFT code, PBE+D3 single point (8 atoms, 432 k-points, spin-polarised, light settings): 4.0 min on 4 vCPUs (Intel Xeon)"}, {"method": "rev-vdW-DF2", "program": "VASP 6.6.1", "values": {"volume": 11.48, "a": 5.684}, "magnetic_order": "ferromagnetic"}, {"method": "revPBE+D3", "program": "our DFT code", "values": {"volume": 11.29, "a": 5.653}, "magnetic_order": "ferromagnetic", "vCPU_hours": 1.5, "longest_run": "Our DFT code, revPBE+D3 single point (8 atoms, 512 k-points, spin-polarised, light settings): 5.3 min on 4 vCPUs (Intel Xeon)"}, {"method": "rVV10", "program": "VASP 6.6.1", "values": {"volume": 11.86, "a": 5.747}, "magnetic_order": "ferromagnetic"}, {"method": "vdW-DF-cx", "program": "VASP 6.6.1", "values": {"volume": 11.29, "a": 5.653}, "magnetic_order": "ferromagnetic"}, {"method": "vdW-DF2", "program": "VASP 6.6.1", "values": {"volume": 12.63, "a": 5.869}, "magnetic_order": "ferromagnetic"}, {"method": "vdW-DF3-opt2", "program": "VASP 6.6.1", "values": {"volume": 11.44, "a": 5.677}, "magnetic_order": "ferromagnetic"}], "meta-GGAs": [{"method": "LAK", "program": "VASP 6.6.1", "values": {"volume": 12.66, "a": 5.872}, "magnetic_order": "ferromagnetic"}, {"method": "MS2", "program": "VASP 6.6.1", "notes": ["In our tests on magnetic metals, MS2's runs in VASP on one structure settled in states up to 0.17 eV per atom apart."], "values": {"volume": 11.45, "a": 5.68}, "magnetic_order": "antiferromagnetic"}, {"method": "OFR2", "program": "VASP 6.6.1", "values": {"volume": 11.32, "a": 5.658}, "magnetic_order": "ferromagnetic"}, {"method": "revTPSS", "program": "VASP 6.6.1", "values": {"volume": 11.23, "a": 5.642}, "magnetic_order": "ferromagnetic"}, {"method": "r²SCAN", "program": "our DFT code", "values": {"volume": 11.75, "a": 5.728}, "magnetic_order": "ferromagnetic", "vCPU_hours": 1.3, "longest_run": "Our DFT code, r²SCAN single point (8 atoms, 432 k-points, spin-polarised, light settings): 2.5 min on 4 vCPUs (Intel Xeon)"}, {"method": "r²SCAN", "program": "VASP 6.6.1", "values": {"volume": 11.73, "a": 5.726}, "magnetic_order": "ferromagnetic"}, {"method": "r²SCAN+D3", "program": "our DFT code", "values": {"volume": 11.57, "a": 5.7}, "magnetic_order": "ferromagnetic", "vCPU_hours": 1.7, "longest_run": "Our DFT code, r²SCAN+D3 single point (8 atoms, 432 k-points, spin-polarised, light settings): 4.5 min on 4 vCPUs (Intel Xeon)"}, {"method": "r²SCAN+D4", "program": "our DFT code", "values": {"volume": 11.63, "a": 5.709}, "magnetic_order": "ferromagnetic", "vCPU_hours": 1.6, "longest_run": "Our DFT code, r²SCAN+D4 single point (8 atoms, 432 k-points, spin-polarised, light settings): 4.5 min on 4 vCPUs (Intel Xeon)"}, {"method": "r²SCAN+rVV10", "program": "our DFT code", "values": {"volume": 11.62, "a": 5.707}, "magnetic_order": "ferromagnetic", "vCPU_hours": 1.4, "longest_run": "Our DFT code, r²SCAN+rVV10 single point (8 atoms, 432 k-points, spin-polarised, light settings): 2.7 min on 4 vCPUs (Intel Xeon)"}], "hybrid functionals": [{"method": "B3LYP", "program": "our DFT code", "values": {"volume": 12.69, "a": 5.877}, "magnetic_order": "ferromagnetic", "vCPU_hours": 18, "longest_run": "Our DFT code, B3LYP relaxation (8 atoms, 256 k-points, spin-polarised, 7 steps): 22 min on 16 vCPUs (AMD EPYC)"}, {"method": "HSE06", "program": "our DFT code", "values": {"volume": 12.94}, "magnetic_order": "antiferromagnetic", "vCPU_hours": 11, "longest_run": "Our DFT code, HSE06 relaxation (8 atoms, 256 k-points, spin-polarised, 8 steps): 18 min on 16 vCPUs (AMD EPYC)", "notes_on_the_results": {"notes": ["Its relaxed structure has space group R3m."]}}, {"method": "HSE06+D3", "program": "our DFT code", "values": {"volume": 11.85, "a": 5.744}, "magnetic_order": "ferromagnetic", "vCPU_hours": 8.1, "longest_run": "Our DFT code, HSE06+D3 relaxation (8 atoms, 256 k-points, spin-polarised, 7 steps): 13 min on 16 vCPUs (AMD EPYC)"}, {"method": "HSEsol", "program": "our DFT code", "values": {"volume": 11.86, "a": 5.746}, "magnetic_order": "ferromagnetic", "vCPU_hours": 9.6, "longest_run": "Our DFT code, HSEsol relaxation (8 atoms, 256 k-points, spin-polarised, 7 steps): 15 min on 16 vCPUs (AMD EPYC)"}, {"method": "PBE0", "program": "our DFT code", "values": {"volume": 12.91}, "magnetic_order": "antiferromagnetic", "vCPU_hours": 19, "longest_run": "Our DFT code, PBE0 relaxation (8 atoms, 256 k-points, spin-polarised, 8 steps): 29 min on 16 vCPUs (AMD EPYC)", "notes_on_the_results": {"notes": ["Its relaxed structure has space group R3m."]}}, {"method": "r²SCAN0", "program": "our DFT code", "values": {"volume": 13.01}, "magnetic_order": "antiferromagnetic, undecided", "vCPU_hours": 19, "longest_run": "Our DFT code, r²SCAN0 relaxation (8 atoms, 256 k-points, spin-polarised, 9 steps): 28 min on 16 vCPUs (AMD EPYC)", "notes_on_the_results": {"notes": ["Its relaxed structure has space group R3m."]}}, {"method": "r²SCANh", "program": "our DFT code", "values": {"volume": 11.98, "a": 5.766}, "magnetic_order": "ferromagnetic", "vCPU_hours": 11, "longest_run": "Our DFT code, r²SCANh relaxation (8 atoms, 256 k-points, spin-polarised, 6 steps): 16 min on 16 vCPUs (Intel Xeon)"}]}, "without_a_value": [{"methods": ["PBE+U in our DFT code"], "why": "Our set-up doesn't run it: PBE+U's Hubbard U and elements' energies were fitted to oxides, and don't hold in an alloy."}, {"methods": ["SCAN in VASP"], "why": "Our set-up doesn't run it."}, {"methods": ["r²SCAN-L in VASP"], "why": "It gave no result. The electrons did not reach self-consistency."}]}